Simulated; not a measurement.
{"formula": "Gd3CI3", "space_group": "P2_1/m", "property": "refractive index and optical absorption", "method": {"name": "r²SCAN+rVV10 by independent particles, moved to HSE06's gap, without excitons, local fields, phonons or spin–orbit coupling", "program": "dft", "known_error": "We have no test on magnets, and in our tests on 54 other crystals with direct gaps over 1.2 eV, it missed the refractive index measured below the gap by 3% on average."}, "notes": ["In a magnet one shift for all transitions is crude, and those within an ion's own shell, which colour many such crystals, are missing. If p, d or f levels of I form a band edge, spin–orbit coupling mixes them, which can brighten a weak or forbidden transition, though not one that parity forbids, and can shrink the spread between polarisations. r²SCAN+rVV10 misplaces the f levels of Gd, so the transitions from or to them are unreliable.", "Coordinates of k are in the reciprocal axes of the conventional cell.", "The remaining notes are on the crystal's structure and ground state.", "r²SCAN+rVV10 can choose the wrong magnetic order, or give one to a crystal that really has none."], "caution": "Some of these results are doubtful; see the notes after them.", "values": {"refractive_index_at_long_wavelengths": 5.84, "electronic_permittivity": 34.1, "refractive_index_at_589_nm": 2.25, "refractive_index_at_589_nm_by_polarisation": {"along b": 1.68, "at 27° from c": 2.05, "at 25° from a": 2.9}, "birefringence_at_long_wavelengths": 5.616, "birefringence_at_589_nm": 1.22, "abbe_number": null, "onset_of_direct_absorption_at_1_per_μm_eV": 0.26, "onset_above_band_gap_eV": 0.02, "onset_of_direct_absorption_at_10_per_μm_eV": 0.27, "direct_absorption_at_589_nm_per_μm": 13, "efficiency_of_an_ideal_solar_cell_0.5_μm_thick_by_direct_absorption_percent": 2.7}, "structure": {"cell": {"a": 8.653, "b": 3.926, "c": 11.819, "beta": 92.12}, "sites": [["Gd", "2e", 0.0837, 0.25, 0.4009], ["Gd", "2e", 0.1138, 0.25, 0.8206], ["Gd", "2e", 0.7034, 0.25, 0.3826], ["C", "2e", 0.1173, 0.25, 0.6173], ["I", "2e", 0.1481, 0.25, 0.1225], ["I", "2e", 0.6157, 0.25, 0.6345], ["I", "2e", 0.6173, 0.25, 0.1238]], "relaxed_in": "r²SCAN+rVV10", "starting_structure": "a calculated one from the Materials Project"}, "ground_state": {"method": "r²SCAN+rVV10", "program": "dft", "energy_above_hull_meV_per_atom": 0, "magnetic_order": "antiferromagnetic"}, "notes_on_the_results": {"notes": ["Every transition is moved up by 0.03 eV, which makes the least direct gap 0.26 eV, as in HSE06. That is also its band gap, to within 0.02 eV.", "The transition across r²SCAN+rVV10's least direct gap, at a point near k = (0, 0.24, 0.04), is weak: its Kane energy 2|p|²/m is 0.66 eV, as a mean over polarisations. No transition at that point up to 3.0 eV higher has a mean Kane energy of 1 eV. But absorption is strong just above that gap, so the transition across the least direct gap doesn't describe the edge.", "Some polarisation reaches 1 per μm at 0.26 eV, and at 0.52 eV all of them do, a spread of 0.27 eV. The first polarisation lies along b and the last at 8° from a, 90° apart.", "Up to 7 eV, the mean ε₂, smoothed by 0.1 eV, has peaks of 37 at 0.3 eV and 9.2 at 1.0 eV.", "Light of 589 nm lies above the direct gap, so the index there is the real part of a complex one, which we haven't tested and which can change fast with the wavelength. The mean index rises by 0.2969 from 656 to 486 nm, for an Abbe number of 4.2, which doesn't count, since the crystal absorbs at or near those wavelengths.", "Sunlight (AM1.5G) offers 69.0 mA/cm² above the band gap of 0.24 eV, of which a film 500 nm thick on a mirror, with no reflection at its front, absorbs 68.9. With only the radiative loss of a perfect absorber with that gap, a film's efficiency would be 2.7%.", "Where absorption is strong near so narrow a direct gap, a small error in that gap changes the index greatly, even at long wavelengths. So the index, the permittivity and any birefringence may be far off.", "The onsets share the error of HSE06's gap. In our tests on 27 semiconductors to which it gave under 1 eV, HSE06 missed the measured gap by 0.2 eV on average.", "The remaining notes are on the crystal's structure and ground state.", "Learned potentials relaxed some other structures of this formula and put them higher, and DFT didn't calculate them, so one may still be lower.", "In r²SCAN+rVV10, a gap as narrow as this crystal's is often half the real one, or less."]}, "run_times": {"this_property": ["HSE06 single point with band energies, 7 runs (14 atoms, 24 k-points, spin-polarised): from 3.2 min (bands at 11 k-points) to 4.6 min (bands at 21 k-points) on 16 vCPUs (AMD EPYC), summing to 28 min.", "PBEsol+U single point, 2 runs (14 atoms, 6 k-points, spin-polarised): 15 to 16 s each on 4 vCPUs (AMD EPYC).", "PBEsol+U search for the lowest filling of the orbitals (14 atoms, 6 k-points, spin-polarised, light settings): 75 s on 4 vCPUs (AMD EPYC).", "r²SCAN+rVV10 single point with independent-particle optics (14 atoms, 120 k-points, 60-point k-mesh for the optics, 253 bands, k·p interpolation between the k-points, spin-polarised): 2.7 min on 16 vCPUs (AMD EPYC).", "r²SCAN+rVV10 single point with independent-particle optics, with its SCF unconverged (14 atoms, 120 k-points, 1 k-point for the optics, 91 empty bands, spin-polarised): 10 min on 16 vCPUs (AMD EPYC).", "r²SCAN+rVV10 single point with independent-particle optics (14 atoms, 120 k-points, 1 k-point for the optics, 91 empty bands, spin-polarised): 14 min on 32 vCPUs (AMD EPYC).", "Together these used 18 vCPU-hours."]}}